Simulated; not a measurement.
{"formula": "Ba8Rh3Au", "space_group": "R-3m", "property": "one free layer's structure and bands, and the energy to peel it off the crystal", "method": {"name": "r²SCAN+rVV10", "program": "dft", "known_error": "In our tests its exfoliation energies lay within the wide scatter of measurements for three crystals and 35% under the one measurement for a fourth, and of gapless layers only graphene has been compared, whose work function it put 0.3 eV too low."}, "notes": ["The layer's values leave out spin–orbit coupling.", "The layer was relaxed with about 14 Å of vacuum between its images, keeping its symmetry, and wasn't tested for distortions or unstable vibrations. Its cell is converged to about 0.3% by its stress, with any steps made between relaxations in fixed cells.", "The space group and the ground state are the bulk crystal's, as are the sizes of the errors in the later notes, though their warnings about the method hold for the layer too."], "caution": "Some of these results are doubtful; see the notes after them.", "structure": {"free_layer": {"layer_group_in_its_standard_setting": "p-3m1", "cell": {"a": 9.071, "b": 9.071, "gamma": 120.0}, "columns": ["element", "x", "y", "height_Å"], "atoms": [["Ba", 0.6667, 0.3333, -1.625], ["Ba", 0.1749, 0.3499, -1.618], ["Ba", 0.1749, 0.8251, -1.618], ["Ba", 0.6501, 0.8251, -1.618], ["Ba", 0.3499, 0.1749, 1.618], ["Ba", 0.8251, 0.1749, 1.618], ["Ba", 0.8251, 0.6501, 1.618], ["Ba", 0.3333, 0.6667, 1.625], ["Rh", 0.0, 0.5, 0.0], ["Rh", 0.5, 0.0, 0.0], ["Rh", 0.5, 0.5, 0.0], ["Au", 0.0, 0.0, 0.0]], "relaxed_in": "r²SCAN+rVV10"}, "bulk_crystal": {"cell": {"a": 9.104, "c": 21.238}, "sites": [["Ba", "6c", 0, 0, 0.2442], ["Ba", "18h", 0.1571, 0.8429, 0.0903], ["Rh", "9d", 0.5, 0, 0.5], ["Au", "3b", 0, 0, 0.5]], "relaxed_in": "r²SCAN+rVV10", "starting_structure": "a calculated one from the Alexandria database"}}, "values": {"exfoliation_energy_meV_per_Å2": 29.0, "exfoliation_energy_meV_per_atom": 173, "layer_band_gap_eV": 0.0, "layer_states_at_fermi_level_per_eV_per_atom": 0.51, "layer_work_function_eV": 2.22, "layer_magnetic_order": "none", "layer_thickness_between_outermost_nuclei_Å": 3.25, "layer_strain_when_freed_percent": -0.4, "layer_spacing_in_the_crystal_Å": 7.08, "shortest_contact_between_layers_Å": 4.57}, "ground_state": {"method": "r²SCAN+rVV10", "program": "dft", "energy_above_hull_meV_per_atom": 23, "magnetic_order": "none"}, "notes_on_the_results": {"notes": ["Those differ slightly, which adds to the error of any difference between the runs, and can by itself fail a check.", "The shortest contact between the crystal's layers is Ba–Ba, which may be partly a chemical bond, unlike those in the van der Waals crystals of our tests.", "The remaining notes are on the crystal's structure and ground state.", "No moments are counted, by the atomic spheres and the net moment, but the run that gives the ground state's energy is spin-polarised, which the real crystal may not be. Its spin density's absolute value adds up to 0.08 μB per atom. Other results here may be for a state without spin."]}, "run_times": {"this_property": ["r²SCAN+rVV10 single point, 8 runs (12 atoms, 360 k-points): 17 to 58 s each on 16 vCPUs (AMD EPYC), summing to 5.0 min.", "r²SCAN+rVV10 single point, 2 runs (12 atoms, 36 k-points, cell with vacuum): 56 to 60 s each on 4 vCPUs (AMD EPYC).", "r²SCAN+rVV10 single point, 2 runs (12 atoms, 36 k-points, spin-polarised, cell with vacuum): 97 s to 1.7 min each on 16 vCPUs (AMD EPYC).", "r²SCAN+rVV10 relaxation in a fixed cell, 3 runs (12 atoms, 36 k-points, cell with vacuum, 4 steps): 60 to 69 s each on 16 vCPUs (AMD EPYC), summing to 3.3 min.", "r²SCAN+rVV10 single point with band energies (12 atoms, 36 k-points, bands at 51 k-points, cell with vacuum): 49 s on 16 vCPUs (AMD EPYC).", "Together these used 3.4 vCPU-hours."]}}